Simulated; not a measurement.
{"formula": "CaGd4ON4", "space_group": "I4/m", "property": "Bader charges", "method": {"name": "r²SCAN, with Bader's analysis of the density", "program": "our DFT code", "known_error": "In our tests on over 100 crystals, our DFT code's and VASP's mean charges of an element differed by 0.01 e in the median, and by about 0.3 e at most, in perchlorates, where our DFT code's match a calculation with all the electrons."}, "notes": ["A Bader charge is not an oxidation state: in a salt it's usually smaller, and in an alloy it also counts how the atoms share the space.", "Our own script averages the atoms' charges, and gives any maximum of the density on a bond between two like atoms of a non-metal or metalloid to those atoms.", "The remaining notes are on the crystal's structure and ground state.", "r²SCAN can choose the wrong magnetic order, or give one to a crystal that really has none."], "caution": "The crystal's structure or ground state is in some doubt; see the notes after the results.", "values": {"mean_charges_e": {"Ca": 1.47, "Gd": 1.87, "O": -1.48, "N": -1.87}, "mean_basin_volumes_Å3": {"Ca": 12.0, "Gd": 15.2, "O": 14.9, "N": 16.1}}, "structure": {"cell": {"a": 7.84, "c": 4.945}, "sites": [["Ca", "2a", 0, 0, 0], ["Gd", "8h", 0.1969, 0.3969, 0], ["O", "2b", 0, 0, 0.5], ["N", "8h", 0.1033, 0.6927, 0]], "relaxed_in": "r²SCAN", "starting_structure": "a calculated one, made by putting other elements into a structure from the Materials Project or the Crystallography Open Database and relaxing it with the learned potential PET-OMat"}, "ground_state": {"method": "r²SCAN", "program": "our DFT code", "energy_above_hull_meV_per_atom": 36, "magnetic_order": "ferromagnetic"}, "notes_on_the_results": {"notes": ["The remaining notes are on the crystal's structure and ground state.", "The gap depends on the magnetic order: on the k-points of the final runs in r²SCAN, an order with opposed spins at +2.3 meV per Gd has a gap about 0.4 eV wider than the given order's.", "In r²SCAN, a gap as narrow as this crystal's is often half the real one, or less."]}, "run_times": {"this_property": ["Our DFT code, r²SCAN single point with Bader charges (10 atoms, 256 k-points, spin-polarised): 67 s on 4 vCPUs (Intel Xeon)."]}}